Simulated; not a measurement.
{"formula": "V6AuAl5", "space_group": "Immm", "property": "magnetocrystalline anisotropy and orbital moments", "method": {"name": "r²SCAN with spin–orbit coupling, in the projected form, by second variation, summed by tetrahedra, without the spins' canting", "program": "dft", "known_error": "On 20 ferromagnetic metals in our tests, given their measured structures and orders, it had the measured easy direction for 16 and the anisotropy constant within a factor of two for 10, but another order can reverse its sign. r²SCAN has no unique form for spins that can tilt. On 60 random magnets with small cells, in the DFT code but with smearing, older PAW data and coarser k-meshes, the spin–orbit part in its multicollinear form, which we trust less, differed from the projected form's by a median of 21%, and had the other sign for 6."}, "notes": ["In the calculated order, spins are opposed in all of the V2–V2 pairs at 2.65 Å and in all of the V1–V2 pairs at 2.73 Å. An element's sites are numbered as they come in the structure. The real crystal's pattern can be another.", "With so heavy an element, second variation can be a third off a self-consistent result.", "The anisotropy is for 0 K, and includes the dipolar energy. We haven't tested the orbital moments against measurements.", "The remaining notes are on the crystal's structure and ground state.", "A non-collinear magnetic order, of which none was calculated, may be lower.", "r²SCAN can give a metal moments that are too large, or that the real one lacks, and can choose the wrong order.", "r²SCAN's large moments on V made several metals' volumes over 5% too large in our tests."], "values": {"anisotropy_constant_MJ_per_m3": 0.41, "anisotropy_energy_meV_per_magnetic_atom": 0.076, "easy_axis": "a", "hard_axis": "c", "direction_is_clear_of_the_k_point_error": true, "orbital_moments_μB": {"spins along a": {"V1": -0.011, "V2": -0.02}, "spins along b": {"V1": -0.013, "V2": -0.016}}}, "structure": {"cell": {"a": 4.067, "b": 8.146, "c": 10.688}, "sites": [["V", "4g", 0, 0.2685, 0], ["V", "8l", 0, 0.2391, 0.3291], ["Au", "2b", 0, 0.5, 0.5], ["Al", "2c", 0.5, 0.5, 0], ["Al", "4i", 0, 0, 0.1524], ["Al", "4j", 0.5, 0, 0.3252]], "relaxed_in": "r²SCAN", "starting_structure": "a calculated one from the Alexandria database"}, "ground_state": {"method": "r²SCAN", "program": "dft", "energy_above_hull_meV_per_atom": 0, "magnetic_order": "antiferromagnetic"}, "notes_on_the_results": {"notes": ["Spin–orbit coupling is added to the collinear state by second variation. In r²SCAN the spin moments within atomic spheres are V1 ±1.80, V2 ±1.73 μB.", "The easiest direction is a. Spins along b cost 0.076 meV per magnetic atom more, and along c, the hardest, 0.115. The barrier between the first two is K = 0.41 MJ/m³, to within about 0.02 from the k-points and how they are summed.", "In meV per magnetic atom, the energy along b less that along a is made of +0.099 from spin–orbit coupling in second variation with smearing, +0.001 from removing the smearing and −0.024 from the dipolar fields between the atoms (without a sample's shape). Half the change in each element's spin–orbit energy is V +0.025, Au +0.074, Al −0.001. That splits what two elements cause together equally between them, and would add up to the first part if second order were exact.", "Orbital moments are means over a site's atoms, projected on orthogonalised (Löwdin) atomic orbitals, in second variation, and positive where parallel to the atom's spin.", "The dipolar part is summed over the spin density of the run without spin–orbit coupling. It leaves out each atom's field on itself, taking an atom to be all the points that lie nearest to it. With touching spheres as the atoms, it would be −0.026 meV per magnetic atom, in place of −0.024.", "In its projected form, r²SCAN sees the spin density only along the direction that is being tested, so a tilt of the spins away from that direction has no exchange field. Symmetry lets the spins cant when they lie along some of these directions. The projected form leaves out the energy of that canting, which can exceed the whole anisotropy, and reverse its sign.", "The finest k-mesh has 8,748 points. The directions' energies are summed on it by tetrahedra, which have no smearing but converge more slowly with the k-mesh. The density, the spin and orbital moments and the elements' shares have a Gaussian smearing of 0.1 eV. The PAW data and the cutoff, of 462 eV, are the defaults of the DFT code."]}, "run_times": {"this_property": ["r²SCAN single point (12 atoms, 324 k-points, spin-polarised): 49 s on 4 vCPUs (Intel Xeon).", "NumPy and SciPy, dipolar sum over the spin density: 5 s on 4 vCPUs (Intel Xeon).", "r²SCAN single point with force-theorem magnetic anisotropy, continued from the converged state, 2 runs (12 atoms, 324 k-points, spin-polarised): 6.6 min (2,592-point k-mesh for the non-self-consistent bands) and 18 min (8,748-point k-mesh for the non-self-consistent bands) on 4 vCPUs (Intel Xeon).", "Together these used 1.7 vCPU-hours."]}}